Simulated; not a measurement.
{"formula": "BaPd3Si2", "space_group": "P6/mmm", "property": "optical response and colour of a metal", "method": {"name": "r²SCAN", "program": "dft", "known_error": "In our tests on 21 metals, its reflectance near 633 nm missed the measured one by 4 percentage points in the median, but by 19 to 28 in copper, TiN and AuAl₂, and in an earlier test by 38 in VN."}, "notes": ["The spectrum is that of independent particles, without local fields or spin–orbit coupling. The free electrons' damping isn't calculated, but taken as 0.1 eV. The transitions between bands are smeared by 0.1 eV, and their lifetimes, which would smooth peaks and dips, are left out.", "A reflectance is a flat surface's at normal incidence, and the colour is that of its mirror reflection in daylight. They and ε are means over polarisations. The film is free-standing and has that mean ε, and the sunlight is AM1.5G. The sphere is far smaller than the wavelength, and a value for a range is a mean over photon energy. The dip is the lowest clear local minimum from 390 to 750 nm, and its place is only rough.", "The lowest plasmon is taken as the first energy at which ε₁ rises through zero with an ε₂ under 2, or under 5 if that zero is sharp. The strongest peak of energy loss can lie far higher. Over 8 eV ε₁ often grazes zero, so the plasmon can be many eV wide, and another zero could have counted. Its energy hasn't been tested against measurement."], "values": {"unscreened_plasma_energy_of_free_electrons_eV": 4.28, "least_unscreened_plasma_energy_over_polarisations_eV": 3.8, "polarisation_of_plasmon_and_onset": "along c", "lowest_plasmon_eV": 11.35, "interband_onset_eV": null, "reflectance_percent": {"450 nm": 35, "550 nm": 48, "633 nm": 51, "650 nm": 51}, "permittivity_at_633_nm": {"ε1": -6.9, "ε2": 14}, "dip_in_reflectance": {"wavelength_nm": 420, "reflectance_percent": 31}, "interband_ε2": {"0.5 eV": 40, "0.75 eV": 50, "1 eV": 27, "1.25 eV": 14, "1.5 eV": 11, "2 eV": 12, "3 eV": 6.2, "5 eV": 6.1}, "plasmonic_quality_−ε1/ε2_at_633_nm": 0.48, "colour_CIELAB": {"L*": 75, "a*": -3, "b*": 14, "C*": 14}, "sunlight_absorbed_by_an_opaque_piece_percent": 45, "daylight_through_a_10_nm_film_percent": 45, "width_of_hyperbolic_range_eV": 0.0, "absorption_of_a_small_sphere_in_water_um2_per_um3": {"400 to 700 nm": 24, "700 to 1350 nm": 9.1}, "mean_interband_ε2_from_800_to_2500_nm": 29}, "structure": {"cell": {"a": 6.069, "c": 3.537}, "sites": [["Ba", "1a", 0, 0, 0], ["Pd", "3g", 0.5, 0, 0.5], ["Si", "2c", "1/3", "2/3", 0]], "relaxed_in": "r²SCAN", "starting_structure": "a calculated one from the Alexandria database"}, "ground_state": {"method": "r²SCAN", "program": "dft", "energy_above_hull_meV_per_atom": 88, "magnetic_order": "none"}, "notes_on_the_results": {"notes": ["The free electrons' plasma energy is 4.28 eV (3.8 across c and 5.1 along c). The plasmon is given for light polarised along c, where the crystal conducts best. That polarisation's ε₁ first rises through zero at 1.66 eV, but with an ε₂ of 17 that is too damped to count as a plasmon. The lowest zero that is sharp, or has little loss, is the plasmon at 11.35 eV.", "Up to 8 eV, the mean ε₂ of the transitions between bands has local peaks of 50 at 0.7 eV, 17 at 1.8 eV and 8.9 at 3.4 eV. For light polarised along c, the ε₂ of the transitions between bands is already over 1 at 0.3 eV, the lowest energy that is looked at, so no onset is given. A clear window, in which it stays under 1 just above the plasmon, is looked for only where the plasmon lies under 5 eV.", "At 633 nm, by axis, ε is −0.34 + 8.5i across c and −20 + 26i along c. Depending on the polarisation, it reflects 40% across c and 74% along c, a contrast of 34 points.", "Between 0.5 and 5 eV, a small sphere of it in water absorbs with its most prominent peak at 2.73 eV, where its cross-section for each volume is 36 μm² per μm³ and ε is −3.7 + 4.5i for the polarisation that absorbs most. By 5 eV that cross-section has risen further, to 50. The sphere's plasmon needs ε₁ near −3.5 and a small ε₂.", "From 2.01 eV to 3.70 eV, ε₁ is negative for one polarisation and positive for another, and that is the widest of several such stretches. But to count as hyperbolic it has to be larger in size than ε₂ in both, and no such range is 0.05 eV wide. Within that stretch it comes nearest at 2.79 eV, where ε is 3.9 + 6.0i across c and −2.9 + 4.5i along c."]}, "run_times": {"this_property": ["r²SCAN single point with independent-particle optics (6 atoms, 588 k-points, 92 bands, k·p interpolation between the k-points): 59 s on 4 vCPUs (Intel Xeon)."]}}